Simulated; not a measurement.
{"formula": "AgSO3F", "space_group": "P2_1", "property": "point defect", "of": {"defect": "Sr on Ag's site", "site": ["Ag", "2a", 0.2076, 0.5253, 0.2227]}, "method": {"name": "r²SCAN supercell at one k-point, searched from several starting structures in PBEsol, corrected for its size, and set against HSE06's band edges", "program": "VASP 6.6.1, with our DFT code for the band edges and the permittivity, and pydefect 0.10.1 for the correction", "known_error": "Twenty donors' levels were 0.15 eV from measured ones on average, but the seven deeper than 0.1 eV were 0.4 off and the worst 1.4; formation energies were 0.5 eV off for Schottky and Frenkel pairs, nearly all in halides, and a like calculation of neutral oxygen vacancies was 0.8 eV off."}, "notes": ["Charges from +1 to −1 were calculated, in a supercell of 72 atoms whose images lie 9.7 Å apart. There, at one mean-value k-point, away from Γ, VASP relaxed eleven defect structures with PBEsol, and then, with r²SCAN, the best at each charge that the defect held. A relaxation stops, often at its first step in the second functional, once it is predicted to gain under 4 meV more in the first or 8 meV in the second, and that gain is counted. One that runs out of steps may have up to 50 meV left. The size correction (after Kumagai and Oba) uses a static permittivity of 5.6 to 6.3 by axis. Of two sites it is on the one that is lowest at a charge of +1, by 0.18 eV in PBEsol. Its other charges were started only there, and on another site its levels may differ.", "Only the nearest neighbours are listed, so longer bonds may be left out.", "The remaining notes are on the crystal's structure and ground state.", "r²SCAN puts Cu's and Ag's filled d levels too high, so such a compound's gap is typically 0.8 to 1.5 eV too narrow, and can close."], "caution": "Some of these results are doubtful; see the notes after them.", "values": {"stable_charges": null, "transition_levels": null, "formation_energy_with_fermi_level_at_valence_band_top_eV": null, "formation_energy_with_fermi_level_in_mid_gap_eV": null}, "structure": {"cell": {"a": 5.402, "b": 8.205, "c": 7.57, "beta": 94.94}, "sites": [["Ag", "2a", 0.2074, 0, 0.1942], ["Ag", "2a", 0.2076, 0.5253, 0.2227], ["S", "2a", 0.2742, 0.2844, 0.6511], ["S", "2a", 0.3231, 0.7619, 0.8228], ["O", "2a", 0.0593, 0.2676, 0.7523], ["O", "2a", 0.2156, 0.6151, 0.8896], ["O", "2a", 0.2201, 0.9144, 0.8791], ["O", "2a", 0.2632, 0.4164, 0.5261], ["O", "2a", 0.4067, 0.2599, 0.1705], ["O", "2a", 0.488, 0.7646, 0.2457], ["F", "2a", 0.2396, 0.7582, 0.6177], ["F", "2a", 0.2587, 0.1233, 0.5315]], "relaxed_in": "r²SCAN", "starting_structure": "a calculated one from the Materials Project"}, "ground_state": {"method": "r²SCAN", "program": "our DFT code", "energy_above_hull_meV_per_atom": 0, "magnetic_order": "none"}, "notes_on_the_results": {"notes": ["The band edges are HSE06's, by our DFT code, 4.4 eV apart. Aligned by the mean electrostatic potential, HSE06's valence-band top lies 0.96 eV below r²SCAN's, and its conduction-band bottom 0.57 eV above r²SCAN's, whose gap is 2.86 eV with the supercell's settings. Unless it is said below, a deep level stays put while those edges move, so its depth changes by that edge's shift.", "The defect's levels aren't settled, since at a charge of −1 the whole cell rearranged. Started from the same rearrangement, the perfect supercell gains nothing that matters in PBEsol, so the rearrangement is the defect's own, and reaches too far for this cell.", "The study goes on without counting those runs of the defect, so none of the numbers below is settled. That leaves no calculated state at a charge of −1, though one there may be stable. It may lie far lower, so any formation energy below may be far too high, and any charge beyond those that were calculated is a guess. As the Fermi level rises through the gap, the defect's charge goes from +1 to 0. (+1/0) lies 3.46 eV above the valence-band top and 0.94 eV below the conduction-band bottom: its electron traps itself on a pair of Ag that were 3.66 Å apart. That comes from the closed shell's own orbital, counted from the band edge, which avoids the self-interaction that spreads such a carrier. This level moves with that edge, so HSE06's shift is no part of its depth.", "At a charge of +1, it has 6 O at 2.48 to 2.58 Å, where Ag had 6 O at 2.46 to 2.63 Å. At a charge of 0 the defect has the trapped electron. It is shared by two Ag, which close from 3.66 to 2.68 Å and hold 36% and 34% of its orbital.", "Formation energy, not settled: 1.21 eV with the Fermi level in mid-gap (−0.99 eV at the valence-band top and 2.47 eV at the conduction-band bottom), under the conditions of growth that favour the defect most, with chemical potentials, counted from the elements at 0 K, of −7.87 eV for Sr and −0.34 eV for Ag, in equilibrium with elemental S, solid SO₂F₂ from the Materials Project, solid SrF₂ from the Materials Project and solid SrSO₄ from the Materials Project. Where the energy is below zero, the defect would form until it had moved the Fermi level.", "At a charge of 0 the defect can capture a hole from the valence-band top, which frees 3.46 eV. Its luminescence isn't settled, since its levels aren't, so these numbers are only for information. The atoms then move, by 12.2 amu^½ Å in mass-weighted distance, and give 1.21 eV to phonons, so the emission peaks at 2.25 eV. Of that relaxation, 0.33 eV is the correction for the cell's size, mostly for the ions' polarisation beyond it. The motion and its forces are only those within the cell. By the forces that set off that motion, the phonons' mean energy is 46 meV, and so the Huang–Rhys factor is 26. That makes the band 0.56 eV wide at half its height in the cold, and 0.66 eV at 300 K. The two states' parabolas cross 1.0 eV up, which is the classical barrier to capture without light. Any error in HSE06's gap passes into these energies.", "At a charge of −1 at least one starting structure didn't settle, or rearranged the whole cell, and is left out.", "These further numbers aren't settled. A state at a charge of −1 isn't counted, since the whole cell rearranged. If it is counted, then by r²SCAN's own states, at +1, 0 and −1, without the trapped one, (+1/−1) lies 1.68 eV below the conduction-band bottom."]}, "run_times": {"this_property": ["Our DFT code, r²SCAN single point (24 atoms, 36 k-points): 24 s on 4 vCPUs (Intel Xeon 6975P-C).", "Our DFT code, HSE06 single point with band energies (24 atoms, 36 k-points, bands at 1 k-point): 2.5 min on 16 vCPUs (AMD EPYC).", "Our DFT code, r²SCAN single point with band energies (24 atoms, 60 k-points, bands at 4 k-points): 18 s on 4 vCPUs (AMD EPYC 9R45).", "Our DFT code, r²SCAN DFPT Γ-point phonons, permittivity and Born charges with their ground state (24 atoms, 36 k-points, further k-points of its own for the field's response): 7 s on one H100 GPU.", "pydefect, finite-size charge corrections, 20 runs: 2 to 4 s each on 4 vCPUs, summing to 61 s.", "Its runs, timed or not, include those on the perfect crystal, and any on an element, but not those behind its hull of competing phases."]}}